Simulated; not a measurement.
{"material": "P4₂/mnm MgF₂(110) on Fm-3m TaN(100)", "what": "A dielectric film's permittivity, and the inverse capacitance of its ideal interface, calculated in r²SCAN+rVV10", "check_against_measurements": "The interface capacitance from this method failed its check against measurements, so it is only an ideal, abrupt interface's and shouldn't be taken for a real device's. On six measured capacitors it did worse than guessing, being about 60 m²/F too low for two of amorphous Al₂O₃, for which sapphire stood in, and from 7 too low to 9 too high for the others. The permittivities were far better than guessing, but also missed the bars that were set beforehand: the static one through a few crystals with soft modes, and the electronic one narrowly.", "cell": {"method": "Both lattices are from r²SCAN+rVV10 in VASP, and the electrode is strained to fit the film. This is the pair's smallest fit, whose faces needn't be those that would grow. The learned potential PET-MAD, with D3's dispersion, relaxed 32 placings and chose the endings and how the two lie. r²SCAN+rVV10 in our DFT code then relaxed the stack to 0.01 eV/Å, within any symmetry that it nearly had, and with the electrode's last 3 Å held where that potential left it. The DFT runs have no spin. It wasn't searched for unstable modes, and nothing tests whether the two would react.", "film": {"bulk_lattice_lengths_A": [4.586, 4.586, 3.027], "atoms": 42, "thickness_between_outer_atoms_A": 22.2, "plane_at_the_interface_before_relaxing": "1 F"}, "electrode": {"bulk_lattice_lengths_A": [4.389, 4.389, 4.389], "atoms": 20, "thickness_between_outer_atoms_A": 9.2, "plane_at_the_interface_before_relaxing": "2 Ta and 2 N", "strain_in_the_plane": "+4.5% and −2.5%"}, "shortest_distance_across": "2.19 Å, from the electrode's Ta to the film's F"}, "definitions": "The permittivity is along the film's normal. For a film of thickness t, 1/C per area is t/(ε ε₀) plus this one interface's inverse capacitance, and a capacitor's other interface adds its own. t counts from where the film would begin if all its atoms had the density of its middle, and each Å by which that plane is moved into the film adds 11.29/ε m²/F. A negative value only means that the film acts thinner than t. The added oxide thickness is the same quantity in Å of SiO₂. The electrode's imperfect screening is included. A small part of that, the Fermi level's rise within its bands, was worked out from its levels outside the program. Here t counts from 1.49 Å above the electrode's highest atom. Our DFT code's own output counts t from the input's dielectric_boundary, midway between the two sides, and lacks that small part, so it prints another value.", "with_relaxed_ions": {"method": "r²SCAN+rVV10, on 9×4 k-points with 0.15 eV of Gaussian smearing. A charged sheet over the film draws in 3×10¹² electrons per cm², and the values come from a straight line through the potential's change in the film. The ions relax in its field, at 0 K, with the film free along its normal and in shear but clamped in its plane. Constant forces cancel those that the first relaxation left.", "program": "Our DFT code (PAW, 500 eV)", "known_error": "The permittivity was a median of 4% from measurements at room temperature, on 39 crystals, but four of the five measured above 30 came out 18 to 110% too high. The inverse capacitance failed its check, and in trials on about 40 stacks a thicker film, a tighter relaxation or an electrode's finer k-mesh moved it by up to 0.8 m²/F, but for one that then fell into another structure.", "errors_from_the_lines_bend_and_any_leak_alone": {"permittivity": 0.02, "inverse_capacitance_m2_per_F": 0.1}, "static_permittivity": 5.39, "inverse_interface_capacitance_m2_per_F": -4.2, "added_oxide_thickness_A": -1.5}, "with_frozen_ions": {"method": "r²SCAN+rVV10, on 9×4 k-points with 0.15 eV of Gaussian smearing. A charged sheet over the film draws in 3×10¹² electrons per cm², and the values come from a straight line through the potential's change in the film. The ions are frozen.", "program": "Our DFT code (PAW, 500 eV)", "known_error": "The permittivity was 5% too high on average, against 36 measured crystals. This inverse capacitance wasn't compared with measurements. A k-mesh twice as fine moved it by up to 0.3 m²/F on ten electrodes. VASP repeated it within 0.5 on five of the six stacks that had a value in both codes.", "errors_from_the_lines_bend_and_any_leak_alone": {"permittivity": 0.002, "inverse_capacitance_m2_per_F": 0.07}, "electronic_permittivity": 1.96, "inverse_interface_capacitance_m2_per_F": -1.7, "added_oxide_thickness_A": -0.6}, "bulk_crystal": {"method": "The dielectric response of the film's bulk crystal in r²SCAN+rVV10, along the film's normal, at 0 K and in a fixed cell", "program": "our DFT code", "known_error": "Against measurements, the electronic value was 5% too high on average (41 crystals). The static one was a median of 5% off (43), but up to 60% too high where a mode is soft, and over three times too high in rutile.", "pressure_at_this_lattice_GPa": 1.2, "static_permittivity": 5.29, "electronic_permittivity": 1.96}, "structure": {"about": "As relaxed above. The first 42 atoms are the film's.", "cell_in_the_plane_A": [[3.027, 0.0], [0.0, 6.486]], "symbols": "F Mg Mg F F F F Mg Mg F F F F Mg Mg F F F F Mg Mg F F F F Mg Mg F F F F Mg Mg F F F F Mg Mg F F F Ta N Ta N Ta N Ta N Ta N Ta N Ta N Ta N Ta N Ta N", "positions_A": "3.02 3.30 39.23; 0.00 0.06 37.80; 1.51 3.30 38.09; 1.51 5.32 38.00; 1.51 1.28 38.01; 3.02 3.30 36.67; 3.02 0.06 35.89; 0.00 3.30 34.71; 1.51 0.06 34.59; 1.51 2.01 34.66; 1.51 4.59 34.66; 0.00 0.06 33.33; 0.00 3.30 32.71; 0.00 0.06 31.36; 1.51 3.30 31.42; 1.51 5.27 31.38; 1.51 1.34 31.38; 0.00 3.30 30.12; 0.00 0.06 29.40; 0.00 3.31 28.14; 1.51 0.06 28.12; 1.51 2.03 28.13; 1.51 4.59 28.14; 0.00 0.06 26.84; 0.00 3.31 26.16; 0.00 0.07 24.87; 1.51 3.31 24.87; 1.51 5.27 24.87; 1.51 1.35 24.87; 0.00 3.31 23.58; 0.00 0.07 22.90; 3.02 3.31 21.60; 1.51 6.56 21.62; 1.51 2.03 21.61; 1.51 4.59 21.61; 3.02 6.56 20.34; 3.02 3.32 19.62; 3.02 0.07 18.37; 1.51 3.32 18.33; 1.51 5.28 18.38; 1.51 1.35 18.38; 3.02 3.32 17.04; 3.02 3.15 6.34; 1.51 1.53 6.00; 1.51 1.56 8.25; 3.02 3.19 8.46; 3.02 3.09 10.62; 1.51 1.48 10.61; 1.51 1.68 12.92; 3.02 3.30 12.73; 3.02 3.06 14.86; 1.51 1.53 15.24; 3.02 6.39 6.34; 1.51 4.77 6.00; 1.51 4.81 8.25; 3.02 6.43 8.46; 3.02 6.24 10.68; 1.51 4.67 10.41; 1.51 4.95 12.63; 3.02 0.05 12.85; 0.00 6.52 14.90; 1.51 4.84 14.83"}, "run_times": ["structure search with the learned potential PET-MAD and D3 (62 atoms): 244 s on 16 vCPUs (AMD EPYC).", "r²SCAN+rVV10 relaxation of the stack in our DFT code (62 atoms): 209 s on 16 vCPUs (AMD EPYC).", "r²SCAN+rVV10 gating of the stack with frozen ions in our DFT code (62 atoms): 180 s on 16 vCPUs (AMD EPYC).", "r²SCAN+rVV10 gating of the stack with relaxed ions in our DFT code (62 atoms): 938 s on 16 vCPUs (AMD EPYC).", "r²SCAN+rVV10 dielectric response of the bulk crystal in our DFT code (6 atoms): 23 s on 16 vCPUs (AMD EPYC)."]}